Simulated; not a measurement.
{"formula": "Sr2LaSbO6", "space_group": "R-3", "property": "orbital make-up of the electronic states", "method": {"name": "r²SCAN, with Löwdin's projections of the states", "program": "our DFT code", "known_error": "In our tests on 61 crystals, our DFT code and VASP agreed within 0.05 eV on a centre and 1 point on a share nine times in ten, but another choice of orbitals often changes a share by 10 to 60% of itself, and typically moves a centre by 0.1 eV, or by 0.3 for an early metal's d and 0.7 for a metal's p."}, "notes": ["Our DFT code projects the states on free atoms' orbitals, made orthogonal by Löwdin's method, and our own script averages over energy, so counts and shares are approximate.", "A shell's centre is the mean energy of the middle 80% of its filled states, over all its element's atoms, and its marks are the means around their 10% and 90% points. Its count includes its share of the bonds, so a formally empty shell has one too.", "What a shell has below the lowest energy that is counted, as in the 2s bands of N, O and F, is left out, so its count can be short.", "Energies are from the valence-band top, and states are counted down to −12 eV, or −17 for Sb 5s. A shell may have gaps between its marks, so its centre is a mean and needn't be a level. Weight in a distant band can pull a mark far out, and the centre too.", "The shares of the highest filled and the lowest empty state are means over any states that are degenerate with them. Those within 0.3 eV can differ, since a flatter band nearby can outweigh that state.", "The rest of the states lies in shells that aren't named, such as most elements' outer s, or in no orbital, as between the atoms. At the lowest empty state it is so large that the named shells are a poor description. Most metals' empty p shells aren't projected on, so their neighbours' counts and shares take in part of that weight.", "The empty d shell of Sr is projected on for the shares, and not for the counts.", "The d shells of Sr and La are wide enough to take in part of the neighbours' states, so their weight in the filled states can be too high.", "The f shell of La is empty in the free atom, so its count is mixed in from other states, and its weight in the filled states depends much on the projection.", "These states are calculated without spin–orbit coupling, which would split Sb 5p.", "The remaining notes are on the crystal's structure and ground state.", "The gap in r²SCAN is typically 20 to 30% too narrow, by our tests."], "caution": "The crystal's structure or ground state is in some doubt; see the notes after the results.", "values": {"filled_shells": {"La 5d": {"electrons_per_atom": 1.3, "centre_eV": -2.09, "lower_mark_eV": -4.2, "upper_mark_eV": -0.8}, "La 4f": {"electrons_per_atom": 0.3, "centre_eV": -1.09, "lower_mark_eV": -3.2, "upper_mark_eV": -0.3}, "Sb 5s": {"electrons_per_atom": 0.7, "centre_eV": -6.8, "lower_mark_eV": -9.8, "upper_mark_eV": -6.5}, "Sb 5p": {"electrons_per_atom": 1.1, "centre_eV": -3.66, "lower_mark_eV": -4.0, "upper_mark_eV": -3.1}, "O 2p": {"electrons_per_atom": 5.1, "centre_eV": -1.43, "lower_mark_eV": -3.7, "upper_mark_eV": -0.3}}, "shares_within_0.3_eV_of_the_valence_band_top_percent": {"O 2p": 93, "Sr 4d": 2, "La 4f": 1, "La 5d": 1, "the rest": 3}, "shares_within_0.3_eV_of_the_conduction_band_bottom_percent": {"Sb 5s": 23, "O 2p": 18, "La 5d": 17, "Sr 4d": 4, "La 4f": 2, "the rest": 36}, "shares_of_the_highest_filled_state_percent": {"O 2p": 94, "La 4f": 2, "Sr 4d": 1, "the rest": 3}, "shares_of_the_lowest_empty_state_percent": {"O 2p": 12, "Sb 5s": 9, "La 5d": 1, "the rest": 78}}, "structure": {"cell": {"a": 6.062, "c": 14.357}, "sites": [["Sr", "6c", 0, 0, 0.2623], ["La", "3a", 0, 0, 0], ["Sb", "3b", 0, 0, 0.5], ["O", "18f", 0.0404, 0.433, 0.2475]], "relaxed_in": "r²SCAN", "starting_structure": "a calculated one from the Open Quantum Materials Database"}, "ground_state": {"method": "r²SCAN", "program": "our DFT code", "energy_above_hull_meV_per_atom": 12, "magnetic_order": "none"}, "notes_on_the_results": {"notes": ["The remaining notes are on the crystal's structure and ground state.", "The crystal lies 12 meV per atom above another structure of this formula, one from the Materials Project in space group P2_1/c."]}, "run_times": {"this_property": ["Our DFT code, r²SCAN single point with density of states, 2 runs (10 atoms, 5×5×5 k-mesh, 11×11×11 k-mesh for the density of states): 14 to 21 s each on 16 vCPUs (AMD EPYC).", "Of these, the runs added for the analysis of the shells (methods run: r²SCAN) used 3.7 vCPU-minutes.", "Of these, the runs added for the analysis of the band edges (methods run: r²SCAN) used 5.6 vCPU-minutes.", "A calculation may also rest on runs that weren't added for it."]}}